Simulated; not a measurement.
{"title": "The residual resistivity of RhAl (CsCl type) with Mg on sites of Al, 25.0 for each 100 of all its sites, which is 50% of its Al sites", "composition, at.%": {"Rh": 50.0, "Al": 25.0, "Mg": 25.0}, "the perfect crystal": "RhAl (CsCl type), Pm-3m (221)", "series": ["The residual resistivity of RhAl (CsCl type) with Mg on sites of Al", "The residual resistivity of RhAl (CsCl type) with defects, about 25 for each 100 of all the crystal's sites", "The residual resistivity of aluminides with Mg on sites of Al, about 25 for each 100 of all the crystal's sites"], "method": "The Kubo–Greenwood formula, summed by our own script on the levels and velocities of plane-wave PAW DFT in VASP 6.6.1, in r²SCAN, PBEsol and LDA, all on structures that PBEsol relaxed at 400 eV on 2×2×2 k-points. Each method has one self-consistent run on each cell, on 8 other inequivalent k-points, at 400 eV, with a Gaussian smearing of 0.1 eV and the PBE PAW datasets Mg, Al and Rh. The runs have no spin, and no moments were tried. A periodic cell conducts perfectly by itself, so each one's conductivity, as a mean over directions, was summed with an added scattering rate η of 0.1 to 0.5 eV (a Lorentzian's half width), and fitted to 1/(ρ + aη) + cη. The result is the cells' mean ρ, and the extrapolation is our own. The atoms are at rest, so it leaves out phonons, as well as grain boundaries, surfaces, spin–orbit coupling and localisation beyond the cell.", "structures found by": "Three supercells of different shapes each had 106 Rh and 106 Al sites. In each, 53 random Al atoms were replaced by Mg. Each cell was shaken and relaxed on the learned potential PET-MAD, and PBEsol then relaxed its atoms and its cell. The disorder is frozen in, and wasn't annealed. We didn't calculate whether the crystal would hold so much, or would hold it in this form, so a real film may instead have other defects, clusters or a second phase.", "our tests": "We compared about 680 of our results with about 3 defects for each 100 sites, in PBEsol, with the dilute limit by another method and program, which they needn't match exactly. In hosts with ample carriers, about 530 defects with no spin gave a median of 0.99 times that limit, with four fifths between 0.78 and 1.22 times, and all between 0.3 and 2.5. Another 70 weak scatterers, whose limit is under 5 µΩ·cm, gave 0.8 to 2.3 times, and 34 that were run with spin 0.2 to 1.9. In semimetals and other hosts with few carriers, 46 gave 0.1 to 3.3 times. That leaves out the cases that we call unresolved and ten whose guests lay in another place, and no larger amount was compared. The functionals share these errors, so their spread is no bound on them.", "lab check": "This method narrowly passed its lab check on crystals. r²SCAN (or PBEsol, for three with moments) was off by a factor of 1.32 on average, where our limit for passing is 1.35, against the measured residual resistivities of 21 crystals with 2 to 26% of vacancies or solutes. It gave 0.6 to 1.3 times the measured value, but 3.5 times for one nitride whose perfect crystal is unstable. It put in the right order all ten pairs that differ only in amount, and whose measured values differ by over 20%. None had interstitials or exchanged atoms, and none was of NiAl, TiN, Ru, Mo, Rh or Ir.", "doubts": ["Some of these results are doubtful; see the notes after them."], "the methods' range, as % of their mean": 3, "the first cell": {"vectors, Å": [[-0.001, -12.064, 6.04], [3.03, -6.03, -12.077], [15.137, 3.015, 3.016]], "atoms, Å": [["Mg", 4.53, -16.59, -4.52], ["Mg", 4.52, -13.58, -4.54], ["Mg", 4.54, -10.58, -4.53], ["Mg", 4.54, -10.57, -1.53], ["Mg", 4.52, -10.57, 1.5], ["Mg", 4.56, -10.56, 4.52], ["Mg", 4.54, -7.53, 4.52], ["Mg", 4.53, -4.5, -1.52], ["Mg", 7.56, -10.57, -7.53], ["Mg", 4.56, -1.52, -1.53], ["Mg", 7.54, -16.58, -4.52], ["Mg", 7.54, -10.53, -4.54], ["Mg", 7.57, -10.54, -1.54], ["Mg", 7.55, -10.58, 4.54], ["Mg", 7.57, -7.54, -4.53], ["Mg", 7.57, -7.55, -1.52], ["Mg", 7.59, -7.51, 1.47], ["Mg", 7.55, -4.53, -7.55], ["Mg", 7.58, -4.53, 1.49], ["Mg", 7.54, -1.51, -1.51], ["Mg", 7.59, -1.53, 1.51], ["Mg", 10.6, -7.55, -7.56], ["Mg", 7.55, 1.49, 1.5], ["Mg", 10.61, -13.53, -1.48], ["Mg", 10.59, -10.58, -1.5], ["Mg", 10.62, -10.53, 4.54], ["Mg", 10.58, -7.51, 1.53], ["Mg", 10.6, -7.54, 4.53], ["Mg", 13.63, -13.57, -4.53], ["Mg", 10.6, -4.49, -4.52], ["Mg", 10.59, -4.53, 1.54], ["Mg", 10.61, -4.53, 4.54], ["Mg", 10.6, -1.52, -4.55], ["Mg", 10.59, -1.53, 1.54], ["Mg", 13.63, -7.54, -7.53], ["Mg", 10.59, 1.51, 1.5], ["Mg", 13.64, -13.57, -1.53], ["Mg", 13.64, -10.56, 4.53], ["Mg", 13.63, -7.53, -4.52], ["Mg", 13.64, -7.53, -1.53], ["Mg", 13.66, -4.53, -7.54], ["Mg", 13.61, -4.56, -4.5], ["Mg", 13.63, -4.55, -1.52], ["Mg", 16.69, -4.5, -7.55], ["Mg", 16.66, -13.58, -1.49], ["Mg", 1.48, -13.58, 1.5], ["Mg", 1.54, -10.53, -1.5], ["Mg", 1.53, -10.56, 1.48], ["Mg", 1.51, -7.54, -1.49], ["Mg", 1.5, -7.55, 1.49], ["Mg", 16.66, -1.5, -4.51], ["Mg", 1.51, -4.51, -4.54], ["Mg", 4.51, -7.53, -10.57], ["Al", 4.56, -10.56, -7.53], ["Al", 4.55, -13.56, -1.53], ["Al", 4.54, -7.55, -7.56], ["Al", 4.55, -7.55, -4.54], ["Al", 4.54, -7.52, -1.52], ["Al", 4.54, -7.55, 1.54], ["Al", 4.55, -4.53, -7.56], ["Al", 4.52, -4.52, -4.52], ["Al", 4.54, -4.53, 1.51], ["Al", 4.52, -13.57, 1.52], ["Al", 4.52, -1.5, 1.5], ["Al", 7.54, -13.57, -4.56], ["Al", 7.59, -13.58, -1.5], ["Al", 7.54, -10.54, 1.49], ["Al", 7.58, -7.55, -7.52], ["Al", 7.55, -7.56, 4.51], ["Al", 10.62, -13.58, -4.5], ["Al", 7.58, -4.55, -4.55], ["Al", 7.53, -4.53, -1.5], ["Al", 10.57, -10.54, -7.55], ["Al", 7.59, -13.59, 1.52], ["Al", 10.57, -10.56, -4.5], ["Al", 10.6, -10.56, 1.52], ["Al", 10.59, -7.51, -4.55], ["Al", 10.6, -7.57, -1.48], ["Al", 10.57, -4.51, -7.55], ["Al", 10.63, -4.51, -1.52], ["Al", 10.58, -1.49, -1.52], ["Al", 13.64, -10.55, -4.55], ["Al", 13.61, -10.54, -1.52], ["Al", 13.63, -10.54, 1.52], ["Al", 13.63, -7.53, 1.47], ["Al", 13.64, -7.56, 4.52], ["Al", 13.61, -7.52, 7.57], ["Al", 13.63, -4.52, 1.48], ["Al", 13.65, -4.52, 4.54], ["Al", 16.67, -10.55, -4.54], ["Al", 13.62, -1.53, -4.55], ["Al", 13.66, -1.51, -1.51], ["Al", 13.62, -1.52, 1.51], ["Al", 13.63, -1.49, 4.53], ["Al", 13.62, 1.5, 1.49], ["Al", 16.67, -10.58, -1.52], ["Al", 16.64, -10.56, 1.52], ["Al", 16.66, -7.55, -4.52], ["Al", 16.66, -7.54, -1.49], ["Al", 1.54, -10.55, 4.52], ["Al", 16.65, -4.51, -4.53], ["Al", 16.64, -4.49, -1.49], ["Al", 4.55, -13.56, -7.56], ["Al", 1.55, -4.55, -1.52], ["Al", 1.51, -4.52, 1.51], ["Al", 1.53, -1.52, -1.51], ["Rh", 18.16, -9.02, -6.02], ["Rh", 15.15, -9.05, 8.94], ["Rh", 3.0, -15.05, -6.12], ["Rh", 3.02, -15.03, -2.96], ["Rh", 2.98, -12.05, -6.1], ["Rh", 2.96, -12.12, -3.04], ["Rh", 3.06, -12.17, -0.05], ["Rh", 2.99, -12.1, 3.04], ["Rh", 3.05, -9.12, -9.0], ["Rh", 3.02, -9.03, -6.07], ["Rh", 3.02, -8.98, -3.1], ["Rh", 3.1, -8.97, -0.01], ["Rh", 2.98, -9.01, 3.04], ["Rh", 3.06, -6.07, -8.95], ["Rh", 3.08, -6.09, -6.02], ["Rh", 3.05, -6.05, -3.05], ["Rh", 3.04, -5.99, 0.03], ["Rh", 2.98, -5.99, 2.98], ["Rh", 3.12, -3.02, -6.06], ["Rh", 3.02, -3.02, -3.03], ["Rh", 2.99, -3.05, 0.03], ["Rh", 2.99, -0.04, -0.03], ["Rh", 6.01, -15.05, -6.07], ["Rh", 6.04, -15.04, -2.95], ["Rh", 6.01, -12.09, -6.08], ["Rh", 6.08, -12.16, -3.0], ["Rh", 6.08, -12.17, 0.01], ["Rh", 6.09, -12.11, 2.91], ["Rh", 6.04, -9.06, -9.07], ["Rh", 5.99, -8.98, -6.1], ["Rh", 5.98, -8.97, -3.03], ["Rh", 6.03, -9.02, 0.02], ["Rh", 6.08, -9.02, 2.98], ["Rh", 6.06, -8.95, 6.08], ["Rh", 6.05, -6.11, -8.99], ["Rh", 5.99, -6.02, -6.03], ["Rh", 6.02, -5.99, -3.06], ["Rh", 5.98, -6.04, -0.01], ["Rh", 6.03, -6.02, 3.01], ["Rh", 6.02, -3.01, -6.01], ["Rh", 6.08, -3.05, -3.12], ["Rh", 6.01, -3.06, 0.03], ["Rh", 5.97, -3.02, 3.02], ["Rh", 6.0, -0.05, 0.04], ["Rh", 9.06, -15.02, -3.01], ["Rh", 9.16, -12.07, -6.02], ["Rh", 9.08, -12.11, -3.08], ["Rh", 9.02, -12.06, 0.05], ["Rh", 9.09, -12.07, 2.96], ["Rh", 9.13, -9.05, -6.04], ["Rh", 9.19, -9.01, -3.05], ["Rh", 9.13, -9.08, 0.02], ["Rh", 9.05, -9.09, 2.98], ["Rh", 9.01, -8.98, 6.03], ["Rh", 9.03, -6.07, -9.02], ["Rh", 9.06, -6.03, -6.03], ["Rh", 9.09, -5.99, -3.01], ["Rh", 9.12, -6.0, -0.1], ["Rh", 9.01, -6.04, 3.1], ["Rh", 9.01, -3.01, -6.04], ["Rh", 9.05, -3.04, -3.01], ["Rh", 9.13, -3.06, -0.1], ["Rh", 9.05, -3.06, 3.07], ["Rh", 9.13, -0.04, -0.04], ["Rh", 12.04, -15.07, -3.01], ["Rh", 12.03, -12.03, -6.0], ["Rh", 12.13, -11.99, -3.07], ["Rh", 12.18, -12.0, 0.06], ["Rh", 12.14, -12.09, 3.0], ["Rh", 12.06, -9.1, -5.96], ["Rh", 12.11, -9.07, -3.03], ["Rh", 12.15, -9.06, 0.02], ["Rh", 12.17, -9.04, 2.96], ["Rh", 12.21, -9.01, 6.05], ["Rh", 12.08, -5.99, -9.02], ["Rh", 12.04, -6.03, -6.03], ["Rh", 12.01, -6.07, -2.98], ["Rh", 12.12, -6.03, 0.01], ["Rh", 12.22, -6.03, 3.03], ["Rh", 12.2, -6.0, 6.07], ["Rh", 12.11, -3.01, -6.04], ["Rh", 12.11, -2.95, -2.95], ["Rh", 12.15, -3.0, -0.02], ["Rh", 12.24, -3.03, 3.03], ["Rh", 12.19, -0.07, -0.01], ["Rh", 12.23, -0.03, 2.99], ["Rh", 15.21, -15.07, -3.08], ["Rh", 15.17, -11.97, -3.04], ["Rh", 15.12, -11.97, 0.02], ["Rh", 15.08, -12.07, 2.96], ["Rh", 15.24, -9.08, -6.0], ["Rh", 15.2, -9.09, -3.02], ["Rh", 15.14, -9.08, -0.02], ["Rh", 15.09, -9.04, 2.94], ["Rh", 15.13, -9.01, 6.1], ["Rh", 15.26, -6.07, -6.0], ["Rh", 15.28, -6.04, -3.01], ["Rh", 15.14, -6.03, 0.0], ["Rh", 15.04, -6.02, 3.02], ["Rh", 15.09, -6.02, 6.07], ["Rh", 15.15, -3.01, -5.96], ["Rh", 15.15, -3.02, -3.0], ["Rh", 15.12, -2.99, 0.04], ["Rh", 15.11, -2.96, 3.03], ["Rh", 15.13, -0.03, 0.08], ["Rh", 15.16, -0.06, 2.97]]}, "notes_on_the_results": {"doubts": ["In r²SCAN, PBEsol and LDA a higher range of η moves the value by over 20%.", "The perfect crystal should give zero, but gives 0.73 µΩ·cm in PBEsol and 0.71 µΩ·cm in LDA, as the fit can take low transitions between a crystal's own bands for scattering. This value may be too high by about as much."]}, "run_times": ["relaxations with the learned potential PET-MAD, and not DFT, 4 runs (212 atoms): 19 to 36 s each on 4 vCPUs (AMD EPYC, Intel Xeon).", "PBEsol relaxation, in VASP, 4 runs (212 atoms): 620 to 834 s each on 32 vCPUs (AMD EPYC, Intel Xeon).", "r²SCAN single point with optical matrix elements, in VASP, 6 runs (212 atoms): 1,139 to 2,718 s each on 32 vCPUs (AMD EPYC, Intel Xeon).", "PBEsol single point with optical matrix elements, in VASP, 6 runs (212 atoms): 793 to 2,042 s each on 32 vCPUs (AMD EPYC, Intel Xeon).", "LDA single point with optical matrix elements, in VASP, 6 runs (212 atoms): 850 to 1,843 s each on 32 vCPUs (AMD EPYC, Intel Xeon)."]}